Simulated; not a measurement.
{"formula": "RbC2N7O6", "space_group": "P-1", "property": "Bader charges", "method": {"name": "r²SCAN, with Bader's analysis of the density", "program": "our DFT code", "known_error": "In our tests on over 100 crystals, our DFT code's and VASP's mean charges of an element differed by 0.01 e in the median, and by about 0.3 e at most, in perchlorates, where our DFT code's match a calculation with all the electrons."}, "notes": ["Sites are numbered by element in the order of the structure's list, and are given only where an element's atoms differ by 0.05 e or more.", "A Bader charge is not an oxidation state: in a salt it's usually smaller, and in an alloy it also counts how the atoms share the space.", "Our own script averages the atoms' charges, and gives any maximum of the density on a bond between two like atoms of a non-metal or metalloid to those atoms.", "The remaining notes are on the crystal's structure and ground state.", "The gap in r²SCAN is typically 20 to 30% too narrow, by our tests."], "structure": {"cell": {"a": 5.901, "b": 7.608, "c": 9.955, "alpha": 84.98, "beta": 78.24, "gamma": 88.39}, "sites": [["Rb", "2i", 0.2426, 0.2029, 0.3354], ["C", "2i", 0.3396, 0.2809, 0.777], ["C", "2i", 0.4822, 0.7035, 0.3492], ["N", "2i", 0.1633, 0.1384, 0.7654], ["N", "2i", 0.2077, 0.4527, 0.8146], ["N", "2i", 0.2155, 0.6206, 0.5138], ["N", "2i", 0.2684, 0.7845, 0.5288], ["N", "2i", 0.3468, 0.5657, 0.4001], ["N", "2i", 0.4369, 0.2158, 0.9087], ["N", "2i", 0.437, 0.8411, 0.4254], ["O", "2i", 0.0009, 0.5471, 0.1684], ["O", "2i", 0.0633, 0.1671, 0.671], ["O", "2i", 0.1421, 0.0122, 0.8497], ["O", "2i", 0.3265, 0.2592, 0.0173], ["O", "2i", 0.3307, 0.5728, 0.8265], ["O", "2i", 0.3898, 0.8742, 0.1108]], "relaxed_in": "r²SCAN", "starting_structure": "a measured one from the Crystallography Open Database"}, "values": {"mean_charges_e": {"Rb": 0.92, "C": 0.84, "N": -0.01, "O": -0.43}, "charges_of_unlike_sites_e": {"C1": 0.61, "C2": 1.08, "N1": 0.54, "N2": 0.54, "N3": -0.13, "N4": -0.17, "N5": -0.68, "N6": 0.56, "N7": -0.71}, "mean_basin_volumes_Å3": {"Rb": 27.9, "C": 5.9, "N": 10.5, "O": 16.6}}, "ground_state": {"method": "r²SCAN", "program": "our DFT code", "energy_above_hull_meV_per_atom": 732, "magnetic_order": "none"}, "notes_on_the_results": {"notes": ["The basins leave out 3% of the cell, where the density is under 0.001 electrons per bohr³."]}, "run_times": {"this_property": ["Our DFT code, r²SCAN single point with Bader charges (32 atoms, 90 k-points): 23 s on 16 vCPUs (AMD EPYC)."]}}